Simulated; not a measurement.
{"formula": "Cr3VTe8", "space_group": "P-1", "property": "one free layer's structure and bands, and the energy to peel it off the crystal", "method": {"name": "r²SCAN+rVV10", "program": "dft", "known_error": "Layers with moments or a Hubbard U are all but untested against measurement, and in our tests of r²SCAN+rVV10 on others its exfoliation energies lay within the wide scatter of measurements for three crystals and 35% under the one measurement for a fourth, and of gapless layers only graphene has been compared, whose work function it put 0.3 eV too low."}, "notes": ["Energies are for each Å² that the layer has in the crystal.", "The layer's values leave out spin–orbit coupling.", "The free layer keeps the order of spins that it has within the crystal, and no other was tried.", "r²SCAN can give a metal moments that the real one lacks, so the layer's may be false, and so may the bands that it has with them.", "The shortest contact between the crystal's layers is Te–Te.", "The layer was relaxed with about 14 Å of vacuum between its images, keeping its symmetry, and wasn't tested for distortions or unstable vibrations. Its cell is converged to about 0.3% by its stress, with any steps made between relaxations in fixed cells.", "The space group and the ground state are the bulk crystal's, as are the sizes of the errors in the later notes, though their warnings about the method hold for the layer too.", "The remaining notes are on the crystal's structure and ground state.", "r²SCAN+rVV10 can give a metal moments that are too large, or that the real one lacks, and can choose the wrong order."], "caution": "Some of these results are doubtful; see the notes after them.", "structure": {"free_layer": {"layer_group_in_its_standard_setting": "c211", "cell": {"a": 7.352, "b": 7.352, "gamma": 119.74}, "columns": ["element", "x", "y", "height_Å", "moment_within_its_sphere_μB"], "atoms": [["Cr", 0.0133, 0.4984, -0.026, 2.92], ["Cr", 0.0183, 0.0183, 0.0, 2.92], ["Cr", 0.4983, 0.0133, 0.026, 2.92], ["V", 0.468, 0.468, 0.0, 1.41], ["Te", 0.1675, 0.3327, -1.805, -0.17], ["Te", 0.1687, 0.8349, -1.67, -0.17], ["Te", 0.6741, 0.3406, -1.666, -0.17], ["Te", 0.6672, 0.8332, -1.529, -0.17], ["Te", 0.8332, 0.6672, 1.529, -0.17], ["Te", 0.3406, 0.6741, 1.666, -0.17], ["Te", 0.8349, 0.1687, 1.67, -0.17], ["Te", 0.3327, 0.1675, 1.805, -0.17]], "relaxed_in": "r²SCAN+rVV10"}, "bulk_crystal": {"cell": {"a": 7.478, "b": 7.49, "c": 13.726, "alpha": 74.73, "beta": 75.2, "gamma": 60.6}, "sites": [["Cr", "2i", 0.2344, 0.2472, 0.2514], ["Cr", "2i", 0.254, 0.2673, 0.7496], ["Cr", "2i", 0.2609, 0.7444, 0.2491], ["V", "2i", 0.2391, 0.7235, 0.7502], ["Te", "2i", 0.1194, 0.6218, 0.129], ["Te", "2i", 0.12, 0.12, 0.6378], ["Te", "2i", 0.1209, 0.1182, 0.1236], ["Te", "2i", 0.1236, 0.6265, 0.6152], ["Te", "2i", 0.3775, 0.3749, 0.8828], ["Te", "2i", 0.3788, 0.8748, 0.3748], ["Te", "2i", 0.3819, 0.3696, 0.3692], ["Te", "2i", 0.3827, 0.8805, 0.8603]], "relaxed_in": "r²SCAN+rVV10", "starting_structure": "a calculated one from the Alexandria database"}}, "values": {"exfoliation_energy_meV_per_Å2": 22.2, "exfoliation_energy_meV_per_atom": 90, "exfoliation_energy_from_a_better_stacking_meV_per_Å2": 24.6, "layer_band_gap_eV": 0.0, "layer_states_at_fermi_level_per_eV_per_atom": 0.21, "layer_work_function_eV": 5.37, "layer_magnetic_order": "ferromagnetic", "layer_net_moment_μB_per_formula_unit": 8.77, "layer_thickness_between_outermost_nuclei_Å": 3.61, "layer_strain_when_freed_percent": {"least": -2.7, "greatest": -1.2}, "layer_spacing_in_the_crystal_Å": 6.55, "shortest_contact_between_layers_Å": 3.88}, "ground_state": {"method": "r²SCAN+rVV10", "program": "dft", "energy_above_hull_meV_per_atom": 56, "magnetic_order": "ferromagnetic"}, "notes_on_the_results": {"notes": ["By an estimate from runs of rigid layers, the crystal would gain 2.5 meV/Å² by sliding its layers to another stacking.", "The remaining notes are on the crystal's structure and ground state.", "The crystal's relaxation began in space group C2/m with 12 atoms in the primitive cell, and didn't keep that symmetry."]}, "run_times": {"this_property": ["r²SCAN+rVV10 single point, 19 runs (spin-polarised): from 36 s (12 atoms, 64 k-points, cell with vacuum) to 16 min (48 atoms, 200 k-points) on 16 vCPUs, summing to 2.6 h.", "r²SCAN+rVV10 relaxation in a fixed cell, 6 runs (24 atoms, 40 k-points, spin-polarised, cell with vacuum): from 3.4 min (4 steps) to 9.8 min (5 steps) on 16 vCPUs, summing to 32 min.", "r²SCAN+rVV10 single point with band energies, 2 runs (12 atoms, 64 k-points, spin-polarised, cell with vacuum): 83 s (bands at 47 k-points) and 2.2 min (bands at 104 k-points) on 16 vCPUs.", "Together these used 51 vCPU-hours."]}}